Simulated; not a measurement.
{"formula": "Rb2PmTbO4", "space_group": "P2/m", "property": "relaxed structure and formation energy", "method": {"name": "r²SCAN", "program": "our DFT code", "known_error": "On compounds of trivalent lanthanides with 4f in the core in our tests, it missed measured volumes by 1.5% and five formation enthalpies by 0.1 eV per atom on average. Its competing phases and elements may have used any of our builds. Put on one zero, their energies agreed within 0.13 meV per atom in nine of ten, but about one magnetic run in fifty ended in another state."}, "notes": ["A learned potential took the relaxation's first steps, and DFT finished it. No distortion of lower symmetry was looked for, except any that an order of spins or orbitals brings, so the crystal may be unstable against one.", "The hull is built from a list of measured and predicted phases of these elements, in the same method. Most of those were relaxed by a learned potential and then loosely by DFT, which in a few left the potential's cell as it was.", "The density takes Pm's mass number as 145.", "A label such as Rb1 counts that element's sites, in the structure's order.", "The formation energy is relative to bcc Rb, double hcp Pm, hcp Tb (taken without spin, though weak 5d moments would lower that metal by about 20 meV per atom in r²SCAN with 4f frozen) and O₂ molecules.", "Our list of phases has no other structure of this formula, so none was compared.", "Pm and Tb are calculated as trivalent, with their 4f electrons held in the core, so those moments and levels are left out. Their PAW files are pslibrary's, regenerated with an added f projector that was set by agreement with VASP.", "Holding 4f in the core leaves false steps in formation energy from one lanthanide to the next. In our tests against measurement, and relative to La₂O₃, the sesquioxides in plain r²SCAN are bound too weakly by 0.4 eV for each Pr, 0.25 for Nd and 0.1 for Sm, and too strongly by up to 0.1 for Tb to Er and 0.2 for Tm. Gd's and Lu's, with 4f in the valence, are 0.15 and 0.2 too weak on that scale. The steps are smaller in alloys. The energy above the hull mostly cancels these steps. A frozen 4f shell overstates the lanthanides' contraction. In our r²SCAN tests against measured cells, insulators' volumes were typically 2% too large with Pr or Nd and 1 to 2% too small with Dy to Tm, against 0.5% too large with Y, La or Lu. Tb's filled 4f level can really lie above the anions' bands, and narrow the gap greatly. Tb₂O₃'s measured optical gap is 3.8 eV (quoted by Gillen et al., arXiv:1208.0503), while in our test HSE06 gave 5.1 with Tb's 4f shell frozen.", "Promethium has no stable isotope, so this crystal is radioactive.", "The gap in r²SCAN is usually too narrow, unless a real 4f level lies inside it."], "structure": {"cell": {"a": 6.163, "b": 3.557, "c": 6.849, "beta": 107.45}, "sites": [["Rb", "1a", 0, 0, 0], ["Rb", "1e", 0.5, 0.5, 0], ["Pm", "1f", 0, 0.5, 0.5], ["Tb", "1g", 0.5, 0, 0.5], ["O", "2m", 0.2332, 0, 0.6797], ["O", "2n", 0.2802, 0.5, 0.322]], "relaxed_in": "r²SCAN", "before_relaxation": {"source": "a calculated one from the Alexandria database", "space_group": "P2/m", "cell": {"a": 6.21, "b": 3.586, "c": 6.903, "beta": 107.41}, "sites": [["Rb", "1a", 0, 0, 0], ["Rb", "1e", 0.5, 0.5, 0], ["Pm", "1f", 0, 0.5, 0.5], ["Tb", "1g", 0.5, 0, 0.5], ["O", "2m", 0.232, 0, 0.6784], ["O", "2n", 0.2799, 0.5, 0.3228]]}}, "values": {"formation_energy_eV_per_atom": -2.885, "energy_above_hull_meV_per_atom": 4, "band_gap_eV": 3.88, "gap_is_direct": false, "least_direct_gap_eV": 3.93, "density_g_per_cm3": 6.25, "volume_Å3_per_atom": 17.9, "magnetic_order_without_4f_moments": "none", "dimensions_of_bonding": 3, "is_polar": false, "nearest_neighbours_Å": {"Tb–O": 2.33, "Pm–O": 2.38, "Rb–O": 2.91}, "neighbours": {"Rb1": "6 O (4 at 2.95 and 2 at 2.96 Å)", "Rb2": "6 O (2 at 2.91 and 4 at 2.92 Å)", "Pm": "6 O (4 at 2.38 and 2 at 2.39 Å) [PmO₆ octahedron, angles 81 to 99°]", "Tb": "6 O (2 at 2.33 and 4 at 2.34 Å) [TbO₆ octahedron, angles 81 to 99°]", "O1": "1 Tb at 2.33 Å, 2 Pm at 2.38 Å and 3 Rb (2 at 2.92 and 1 at 2.96 Å)", "O2": "2 Tb at 2.34 Å, 1 Pm at 2.39 Å and 3 Rb (1 at 2.91 and 2 at 2.95 Å)"}, "shortest_distances_of_other_pairs_Å": {"Rb–Rb": 3.56, "Pm–Pm": 3.56, "Tb–Tb": 3.56, "Pm–Tb": 3.56, "Rb–Pm": 3.86, "Rb–Tb": 3.86}, "lowest_mixture_of_other_formulas": [{"formula": "RbPmO2", "space_group": "R-3m", "share_of_atoms": 0.5, "formation_energy_eV_per_atom": -2.827, "structure_is_by_analogy": true}, {"formula": "RbTbO2", "space_group": "R-3m", "share_of_atoms": 0.5, "formation_energy_eV_per_atom": -2.951, "structure_is_by_analogy": true}], "energy_above_that_mixture_meV_per_atom": 4}, "notes_on_the_results": {"notes": ["Through its 6 O, Pm shares edges with 2 Pm and 4 Tb. Through its 6 O, Tb shares edges with 4 Pm and 2 Tb. That count leaves out Rb.", "No moments survive from a start with parallel spins.", "The band gap is indirect, from Γ to the zone-boundary point k = (0.5, 0.5, −0.5). The least direct gap lies at the zone-boundary point k = (0.5, 0.5, −0.5). Here k is in the reciprocal axes of the conventional cell."]}, "run_times": {"relaxation_and_ground_state": ["The learned potential PET-OMat, first guess at the structure, which DFT may not use (8 atoms): 15 s on 4 vCPUs (AMD EPYC).", "Our DFT code, r²SCAN single point, 2 runs (8 atoms): 17 s (72 k-points, spin-polarised) and 20 s (270 k-points) on 4 vCPUs (Intel Xeon).", "Our DFT code, r²SCAN relaxation (8 atoms, 72 k-points, 6 steps): 19 s on 4 vCPUs (Intel Xeon).", "Our DFT code, r²SCAN single point with band energies, 3 runs (8 atoms, 72 k-points): from 13 s (bands at 26 k-points) to 17 s (bands at 133 k-points) on 4 vCPUs (Intel Xeon), summing to 46 s.", "Together these used 7.8 vCPU-minutes."]}}